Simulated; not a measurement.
{"formula": "Tb3Fe5O12", "space_group": "Ia-3d", "property": "formation and cohesive energy", "units": {"formation energy": "eV per atom"}, "notes": ["The measured volume is a single paper's, mostly at room temperature, and other papers' can differ from it by 1 or 2%.", "These energies are for 0 K, without zero-point motion, and without spin–orbit coupling unless their method names it.", "The starting structure is a measured one from the Crystallography Open Database, with 80 atoms in the primitive cell.", "Our PAW files hold the 4f electrons of Tb in the core, as those of a trivalent ion, so its 4f moments and levels are left out unless a method treats that shell by name.", "The ground states with a U are in r²SCAN+U (U = 2.5 eV on Fe) and PBE+U (U = 3.5 eV on Fe).", "Each ground state has the lowest of a few collinear magnetic orders, which needn't be the real crystal's.", "A method without structure_from relaxed the crystal itself. Its time sums all of its runs on this crystal, with any search of magnetic orders. A method with structure_from starts from that ground state, whose runs its time leaves out, and so does one with relaxed_again_from, which then relaxes the crystal by its own method. Runs on elements and free atoms, which many crystals share, are mostly left out too. Machines differ, so like runs' times can differ severalfold. K-points are counted before symmetry."], "calculated": {"the local density approximation": [{"method": "LDA", "program": "our DFT code", "notes": ["The ground state's runs didn't search the filling of the open d or f shell, so a state of lower energy, perhaps with a gap, may have been missed.", "Its PAW files were made for PBE, and in tests two programs' LDA formation energies typically differed by 0.01 eV per atom, and by 0.02 in oxides."], "values": {"formation energy": -2.389}, "volume_above_measured_percent": -7.6, "magnetic_order": "ferrimagnetic", "vCPU_hours": 122, "longest_run": "Our DFT code, LDA relaxation (80 atoms, 4×4×4 k-mesh, spin-polarised, 7 steps): 41 min on 16 vCPUs (Intel Xeon)"}], "GGAs": [{"method": "BLYP", "program": "our DFT code", "values": {"formation energy": -2.305}, "volume_above_measured_percent": 3.7, "magnetic_order": "ferrimagnetic", "vCPU_hours": 227, "longest_run": "Our DFT code, BLYP single point (160 atoms, 16 k-points, spin-polarised, light settings): 65 min on 16 vCPUs (Intel Xeon)"}, {"method": "PBE", "program": "our DFT code", "values": {"formation energy": -2.167}, "volume_above_measured_percent": 0.3, "magnetic_order": "ferrimagnetic", "vCPU_hours": 242, "longest_run": "Our DFT code, PBE relaxation (80 atoms, 4×4×4 k-mesh, spin-polarised, 6 steps): 73 min on 32 vCPUs (AMD EPYC)"}, {"method": "PBEsol", "program": "our DFT code", "notes": ["Its formation energy is from hcp Tb (space group P6_3/mmc), hcp Fe (space group P6_3/mmc, antiferromagnetic in PBEsol, unlike the real metal; PBEsol puts this form 37 meV per atom lower than bcc Fe) and O₂ molecules."], "values": {"formation energy": -2.21}, "volume_above_measured_percent": -4.0, "magnetic_order": "ferrimagnetic", "vCPU_hours": 292, "longest_run": "Our DFT code, PBEsol single point (160 atoms, 16 k-points, spin-polarised, light settings): 3.1 h on 16 vCPUs (Intel Xeon)"}, {"method": "revPBE", "program": "Our DFT code and perhaps", "values": {"formation energy": -2.041}, "volume_above_measured_percent": 2.7, "magnetic_order": "ferrimagnetic", "vCPU_hours": 230, "longest_run": "Our DFT code, revPBE relaxation, unfinished (160 atoms, 16 k-points, spin-polarised): 5.0 h on 16 vCPUs (Intel Xeon)"}, {"method": "RPBE", "program": "our DFT code", "values": {"formation energy": -2.038}, "volume_above_measured_percent": 3.6, "magnetic_order": "ferrimagnetic", "vCPU_hours": 217, "longest_run": "Our DFT code, RPBE relaxation (160 atoms, 16 k-points, spin-polarised, 12 steps): 2.5 h on 32 vCPUs (Intel Xeon)"}], "GGAs with dispersion forces": [{"method": "BEEF-vdW", "program": "VASP 6.6.1", "values": {"formation energy": -2.231}, "volume_above_measured_percent": 2.0, "magnetic_order": "ferrimagnetic, undecided"}, {"method": "optB88-vdW", "program": "VASP 6.6.1", "values": {"formation energy": -2.434}, "volume_above_measured_percent": -1.0, "magnetic_order": "ferrimagnetic, undecided"}, {"method": "PBE+D3", "program": "our DFT code", "values": {"formation energy": -2.211}, "volume_above_measured_percent": -1.5, "magnetic_order": "ferrimagnetic", "vCPU_hours": 285, "longest_run": "Our DFT code, PBE+D3 single point, with its SCF unconverged (160 atoms, 16 k-points, spin-polarised, light settings): 2.3 h on 16 vCPUs (Intel Xeon)"}, {"method": "rev-vdW-DF2", "program": "VASP 6.6.1", "values": {"formation energy": -2.336}, "volume_above_measured_percent": -1.8, "magnetic_order": "ferrimagnetic, undecided"}, {"method": "revPBE+D3", "program": "our DFT code", "values": {"formation energy": -2.13}, "volume_above_measured_percent": -0.8, "magnetic_order": "ferrimagnetic", "vCPU_hours": 287, "longest_run": "Our DFT code, revPBE+D3 relaxation (80 atoms, 4×4×4 k-mesh, spin-polarised, 6 steps): 2.6 h on 32 vCPUs (Intel Xeon)"}, {"method": "rVV10", "program": "VASP 6.6.1", "values": {"formation energy": -2.359}, "volume_above_measured_percent": 1.2, "magnetic_order": "ferrimagnetic, undecided"}, {"method": "vdW-DF-cx", "program": "VASP 6.6.1", "values": {"formation energy": -2.29}, "volume_above_measured_percent": -3.0, "magnetic_order": "ferrimagnetic, undecided"}, {"method": "vdW-DF2", "program": "VASP 6.6.1", "values": {"formation energy": -2.502}, "volume_above_measured_percent": 5.5, "magnetic_order": "ferrimagnetic, undecided"}, {"method": "vdW-DF3-opt2", "program": "VASP 6.6.1", "values": {"formation energy": -2.367}, "volume_above_measured_percent": -2.4, "magnetic_order": "ferrimagnetic, undecided"}], "meta-GGAs": [{"method": "LAK", "program": "VASP 6.6.1", "values": {"formation energy": -2.655}, "volume_above_measured_percent": 1.5, "magnetic_order": "ferrimagnetic, undecided"}, {"method": "revTPSS", "program": "VASP 6.6.1", "notes": ["In our tests this functional took one or more elements, which it isn't run on, to energies that seem too low by over 0.1 eV per atom. A compound could do the same."], "values": {"formation energy": -2.182}, "volume_above_measured_percent": -1.7, "magnetic_order": "ferrimagnetic, undecided"}, {"method": "r²SCAN", "program": "our DFT code", "values": {}, "volume_above_measured_percent": -1.4, "magnetic_order": "ferrimagnetic", "vCPU_hours": 28, "longest_run": "Our DFT code, r²SCAN single point (80 atoms, 3×3×3 k-mesh, spin-polarised, light settings): 3.8 min on 16 vCPUs (Intel Xeon)"}, {"method": "r²SCAN", "program": "VASP 6.6.1", "values": {}, "volume_above_measured_percent": -1.5, "magnetic_order": "ferrimagnetic, undecided"}, {"method": "r²SCAN+D3", "program": "our DFT code", "values": {}, "volume_above_measured_percent": -2.2, "magnetic_order": "ferrimagnetic", "vCPU_hours": 25, "longest_run": "Our DFT code, r²SCAN+D3 single point (80 atoms, 3×3×3 k-mesh, spin-polarised, light settings): 5.6 min on 16 vCPUs (Intel Xeon)"}, {"method": "r²SCAN+D4", "program": "our DFT code", "values": {}, "volume_above_measured_percent": -2.1, "magnetic_order": "ferrimagnetic", "vCPU_hours": 28, "longest_run": "Our DFT code, r²SCAN+D4 single point (80 atoms, 3×3×3 k-mesh, spin-polarised, light settings): 4.3 min on 16 vCPUs (Intel Xeon)"}, {"method": "r²SCAN+rVV10", "program": "our DFT code", "values": {}, "volume_above_measured_percent": -2.4, "magnetic_order": "ferrimagnetic", "vCPU_hours": 23, "longest_run": "Our DFT code, r²SCAN+rVV10 single point (80 atoms, 3×3×3 k-mesh, spin-polarised, light settings): 2.9 min on 16 vCPUs (Intel Xeon)"}], "functionals with a Hubbard U": [{"method": "PBE+U", "program": "our DFT code", "is_fitted_to_such_measurements": true, "notes": ["The reference energies of O₂, F₂, Cl₂ and each metal with a U, and most values of U, were fitted to measured formation enthalpies, which may have included this crystal's."], "values": {"formation energy": -2.525}, "volume_above_measured_percent": 2.2, "magnetic_order": "ferrimagnetic", "vCPU_hours": 28, "longest_run": "Our DFT code, PBE+U single point (160 atoms, 4 k-points, spin-polarised, light settings): 4.6 min on 16 vCPUs (AMD EPYC)"}, {"method": "r²SCAN+U", "program": "our DFT code", "is_fitted_to_such_measurements": true, "notes": ["The reference energies of O₂, F₂, Cl₂ and each metal with a U, and most values of U, were fitted to measured formation enthalpies, which may have included this crystal's."], "values": {}, "volume_above_measured_percent": -0.5, "magnetic_order": "ferrimagnetic", "vCPU_hours": 14, "longest_run": "Our DFT code, r²SCAN+U single point (80 atoms, 2×2×2 k-mesh, spin-polarised, light settings): 2.4 min on 16 vCPUs (Intel Xeon)"}], "hybrid functionals": [{"method": "B3LYP", "program": "our DFT code", "values": {"formation energy": -2.633}, "volume_above_measured_percent": 1.7, "magnetic_order": "ferrimagnetic, undecided", "vCPU_hours": 102, "longest_run": "Our DFT code, B3LYP relaxation (80 atoms, 2 k-points, spin-polarised, 5 steps): 44 min on 32 vCPUs (Intel Xeon)"}, {"method": "HSE06", "program": "our DFT code", "values": {"formation energy": -2.532}, "volume_above_measured_percent": -0.9, "magnetic_order": "ferrimagnetic, undecided", "vCPU_hours": 79, "longest_run": "Our DFT code, HSE06 relaxation (80 atoms, 2 k-points, spin-polarised, 4 steps): 24 min on 32 vCPUs (AMD EPYC)"}, {"method": "HSE06+D3", "program": "our DFT code", "values": {"formation energy": -2.572}, "volume_above_measured_percent": -2.8, "magnetic_order": "ferrimagnetic, undecided", "vCPU_hours": 100, "longest_run": "Our DFT code, HSE06+D3 relaxation (80 atoms, 2 k-points, spin-polarised, 4 steps): 42 min on 32 vCPUs (AMD EPYC)"}, {"method": "HSEsol", "program": "our DFT code", "values": {"formation energy": -2.593}, "volume_above_measured_percent": -3.6, "magnetic_order": "ferrimagnetic, undecided", "vCPU_hours": 107, "longest_run": "Our DFT code, HSEsol relaxation (80 atoms, 2 k-points, spin-polarised, 6 steps): 59 min on 32 vCPUs (AMD EPYC)"}, {"method": "PBE0", "program": "our DFT code", "values": {}, "volume_above_measured_percent": -1.0, "magnetic_order": "ferrimagnetic, undecided", "vCPU_hours": 95, "longest_run": "Our DFT code, PBE0 relaxation (80 atoms, 2 k-points, spin-polarised, 4 steps): 42 min on 32 vCPUs (Intel Xeon)"}, {"method": "r²SCAN0", "program": "our DFT code", "values": {"formation energy": -2.804}, "volume_above_measured_percent": -2.0, "magnetic_order": "ferrimagnetic, undecided", "vCPU_hours": 76, "longest_run": "Our DFT code, r²SCAN0 relaxation (80 atoms, 2 k-points, spin-polarised, 4 steps): 25 min on 32 vCPUs (AMD EPYC)"}, {"method": "r²SCANh", "program": "our DFT code", "values": {"formation energy": -2.655}, "volume_above_measured_percent": -1.6, "magnetic_order": "ferrimagnetic, undecided", "vCPU_hours": 71, "longest_run": "Our DFT code, r²SCANh single point (80 atoms, 2 k-points, spin-polarised): 17 min on 32 vCPUs (Intel Xeon)"}]}, "without_a_value": [{"methods": ["AM05 in VASP"], "why": "It ran, and gave no value of this that we count. Its report says: Elemental O couldn't be calculated in AM05, so there is no formation energy."}, {"methods": ["optB86b-vdW in VASP"], "why": "It ran, and gave no value of this that we count. Its report says: Elemental Fe couldn't be calculated in optB86b-vdW, so there is no formation energy."}, {"methods": ["SCAN in VASP"], "why": "Our set-up doesn't run it."}, {"methods": ["OFR2 in VASP"], "why": "Our set-up doesn't run it."}], "notes_on_the_results": {"notes_on_several_methods": [{"methods": ["r²SCAN", "r²SCAN+D3", "r²SCAN+D4", "r²SCAN+rVV10", "r²SCAN+U"]}]}}